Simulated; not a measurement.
{"series": "Ions by the loss of X from Sn(NH2)2X, in the gas", "what_changes": "the ligand X", "about": "These values are gathered from the members' own records, and the series may have further members that aren't given here. A pair of members is compared in the methods that have both. The methods disagree on it if two put it in opposite orders, each by more than any stated margin, and it's otherwise too close to tell if one is within that margin. Signs are counted likewise. A percentage is null where the mean size is within the margin. Agreement between methods doesn't show that they're right.", "quantities": [{"quantity": "the threshold at 0 K of dissociative attachment, with the electron on what is lost, in eV", "methods_and_checks": ["A threshold is the least energy that an electron has to bring for the parts at rest, with no barrier or resonance calculated, and a negative one means that the step gives out energy. Single points in PySCF, in a triple-zeta basis with diffuse functions (quadruple zeta for CCSD(T)), on ωB97X-D3(BJ) structures, with a shared spin–orbit shift and, unless the value is vertical, zero-point energy. A member may never have been made. Each ion has the lowest form that any start reached. Other isomers weren't searched for, and may lie lower. Thresholds of attachment aren't checked against measurements."], "members": [{"member": "e⁻ + SnH(NH2)2 → Sn(NH2)2 + H⁻ (X = H)", "ωB97M-V": 0.28, "PBE0-D3(BJ)": 0.49, "r²SCAN-D4": 0.49, "B2GP-PLYP-D3(BJ)": 0.4, "CCSD(T)": 0.29}, {"member": "e⁻ + SnMe(NH2)2 → Sn(NH2)2 + CH3⁻ (X = Me)", "ωB97M-V": 0.8, "PBE0-D3(BJ)": 0.98, "r²SCAN-D4": 0.95, "B2GP-PLYP-D3(BJ)": 0.8, "CCSD(T)": 0.76}, {"member": "e⁻ + SnF(NH2)2 → Sn(NH2)2 + F⁻ (X = F)", "ωB97M-V": -0.21, "PBE0-D3(BJ)": -0.07, "r²SCAN-D4": 0.07, "B2GP-PLYP-D3(BJ)": -0.3, "CCSD(T)": -0.22}, {"member": "e⁻ + SnCl(NH2)2 → Sn(NH2)2 + Cl⁻ (X = Cl)", "ωB97M-V": -1.52, "PBE0-D3(BJ)": -1.34, "r²SCAN-D4": -1.28, "B2GP-PLYP-D3(BJ)": -1.53, "CCSD(T)": -1.52}, {"member": "e⁻ + Sn(NH2)3 → Sn(NH2)2 + NH2⁻ (X = NH2, amido)", "ωB97M-V": 0.55, "PBE0-D3(BJ)": 0.72, "r²SCAN-D4": 0.74, "B2GP-PLYP-D3(BJ)": 0.51, "CCSD(T)": 0.49}], "agreement": {"margin": 0.05, "all methods": {"on_each_member's_sign": {"agree": 4, "disagree": 1}, "on_each_pair's_order": {"agree": 10, "disagree": 0}}, "PBE0-D3(BJ) against ωB97M-V": {"on_each_member's_sign": {"agree": 5, "disagree": 0}, "on_each_pair's_order": {"agree": 10, "disagree": 0}, "mean_difference": 0.176, "mean_absolute_difference_as_percent_of_the_mean_size": 26.2, "mean_absolute_difference_in_changes_between_members_as_percent_of_their_mean_size": 2.8}, "r²SCAN-D4 against ωB97M-V": {"on_each_member's_sign": {"agree": 4, "disagree": 1}, "on_each_pair's_order": {"agree": 10, "disagree": 0}, "mean_difference": 0.214, "mean_absolute_difference_as_percent_of_the_mean_size": 31.8, "mean_absolute_difference_in_changes_between_members_as_percent_of_their_mean_size": 5.7}, "B2GP-PLYP-D3(BJ) against ωB97M-V": {"on_each_member's_sign": {"agree": 5, "disagree": 0}, "on_each_pair's_order": {"agree": 10, "disagree": 0}, "mean_difference": -0.004, "mean_absolute_difference_as_percent_of_the_mean_size": 7.7, "mean_absolute_difference_in_changes_between_members_as_percent_of_their_mean_size": 8.5}, "CCSD(T) against ωB97M-V": {"on_each_member's_sign": {"agree": 5, "disagree": 0}, "on_each_pair's_order": {"agree": 10, "disagree": 0}, "mean_difference": -0.02, "mean_absolute_difference_as_percent_of_the_mean_size": 3.6, "mean_absolute_difference_in_changes_between_members_as_percent_of_their_mean_size": 3.3}}}, {"quantity": "the threshold at 0 K of dissociative ionisation, in eV", "methods_and_checks": ["A threshold is the least energy that an electron has to bring for the parts at rest, with no barrier or resonance calculated, and a negative one means that the step gives out energy. Single points in PySCF, in a triple-zeta basis with diffuse functions (quadruple zeta for CCSD(T)), on ωB97X-D3(BJ) structures, with a shared spin–orbit shift and, unless the value is vertical, zero-point energy. A member may never have been made. Each ion has the lowest form that any start reached. Other isomers weren't searched for, and may lie lower. The check that follows covers only the members that are marked as within it. On 16 measured thresholds of dissociative ionisation (of halomethanes, three hydrides and three carbonyls), ωB97M-V is off by a mean of 0.25 eV (2.1%), which passes the limit of 3% that was set beforehand, as do its trends."], "members": [{"member": "e⁻ + SnH(NH2)2 → Sn(NH2)2⁺ + H + 2 e⁻ (X = H)", "ωB97M-V": 9.54, "PBE0-D3(BJ)": 9.43, "r²SCAN-D4": 9.47, "B2GP-PLYP-D3(BJ)": 9.36, "CCSD(T)": 9.54}, {"member": "e⁻ + SnMe(NH2)2 → Sn(NH2)2⁺ + CH3 + 2 e⁻ (X = Me)", "ωB97M-V": 9.35, "PBE0-D3(BJ)": 9.26, "r²SCAN-D4": 9.13, "B2GP-PLYP-D3(BJ)": 9.2, "CCSD(T)": 9.35}, {"member": "e⁻ + SnF(NH2)2 → Sn(NH2)2⁺ + F + 2 e⁻ (X = F)", "ωB97M-V": 11.62, "PBE0-D3(BJ)": 11.5, "r²SCAN-D4": 11.67, "B2GP-PLYP-D3(BJ)": 11.5, "CCSD(T)": 11.66}, {"member": "e⁻ + SnCl(NH2)2 → Sn(NH2)2⁺ + Cl + 2 e⁻ (X = Cl)", "ωB97M-V": 10.56, "PBE0-D3(BJ)": 10.53, "r²SCAN-D4": 10.59, "B2GP-PLYP-D3(BJ)": 10.43, "CCSD(T)": 10.53}, {"member": "e⁻ + Sn(NH2)3 → Sn(NH2)2⁺ + NH2 + 2 e⁻ (X = NH2, amido)", "ωB97M-V": 9.71, "PBE0-D3(BJ)": 9.62, "r²SCAN-D4": 9.58, "B2GP-PLYP-D3(BJ)": 9.6, "CCSD(T)": 9.74}], "agreement": {"margin": 0.05, "all methods": {"on_each_member's_sign": {"agree": 5, "disagree": 0}, "on_each_pair's_order": {"agree": 10, "disagree": 0}}, "PBE0-D3(BJ) against ωB97M-V": {"on_each_member's_sign": {"agree": 5, "disagree": 0}, "on_each_pair's_order": {"agree": 10, "disagree": 0}, "mean_difference": -0.088, "mean_absolute_difference_as_percent_of_the_mean_size": 0.9, "mean_absolute_difference_in_changes_between_members_as_percent_of_their_mean_size": 3.6}, "r²SCAN-D4 against ωB97M-V": {"on_each_member's_sign": {"agree": 5, "disagree": 0}, "on_each_pair's_order": {"agree": 10, "disagree": 0}, "mean_difference": -0.068, "mean_absolute_difference_as_percent_of_the_mean_size": 1.0, "mean_absolute_difference_in_changes_between_members_as_percent_of_their_mean_size": 12.6}, "B2GP-PLYP-D3(BJ) against ωB97M-V": {"on_each_member's_sign": {"agree": 5, "disagree": 0}, "on_each_pair's_order": {"agree": 10, "disagree": 0}, "mean_difference": -0.138, "mean_absolute_difference_as_percent_of_the_mean_size": 1.4, "mean_absolute_difference_in_changes_between_members_as_percent_of_their_mean_size": 3.1}, "CCSD(T) against ωB97M-V": {"on_each_member's_sign": {"agree": 5, "disagree": 0}, "on_each_pair's_order": {"agree": 10, "disagree": 0}, "mean_difference": 0.008, "mean_absolute_difference_as_percent_of_the_mean_size": 0.2, "mean_absolute_difference_in_changes_between_members_as_percent_of_their_mean_size": 3.1}}}, {"quantity": "the threshold at 0 K of dissociative attachment, with the electron on what remains, in eV", "methods_and_checks": ["A threshold is the least energy that an electron has to bring for the parts at rest, with no barrier or resonance calculated, and a negative one means that the step gives out energy. Single points in PySCF, in a triple-zeta basis with diffuse functions (quadruple zeta for CCSD(T)), on ωB97X-D3(BJ) structures, with a shared spin–orbit shift and, unless the value is vertical, zero-point energy. A member may never have been made. Each ion has the lowest form that any start reached. Other isomers weren't searched for, and may lie lower. Thresholds of attachment aren't checked against measurements."], "members": [{"member": "e⁻ + SnH(NH2)2 → Sn(NH2)2⁻ + H (X = H)", "ωB97M-V": 0.98, "PBE0-D3(BJ)": 0.93, "r²SCAN-D4": 0.98, "B2GP-PLYP-D3(BJ)": 0.87, "CCSD(T)": 0.9}, {"member": "e⁻ + SnMe(NH2)2 → Sn(NH2)2⁻ + CH3 (X = Me)", "ωB97M-V": 0.79, "PBE0-D3(BJ)": 0.77, "r²SCAN-D4": 0.63, "B2GP-PLYP-D3(BJ)": 0.71, "CCSD(T)": 0.7}, {"member": "e⁻ + SnF(NH2)2 → Sn(NH2)2⁻ + F (X = F)", "ωB97M-V": 3.06, "PBE0-D3(BJ)": 3.01, "r²SCAN-D4": 3.17, "B2GP-PLYP-D3(BJ)": 3.01, "CCSD(T)": 3.01}, {"member": "e⁻ + SnCl(NH2)2 → Sn(NH2)2⁻ + Cl (X = Cl)", "ωB97M-V": 2.0, "PBE0-D3(BJ)": 2.04, "r²SCAN-D4": 2.1, "B2GP-PLYP-D3(BJ)": 1.94, "CCSD(T)": 1.89}, {"member": "e⁻ + Sn(NH2)3 → Sn(NH2)2⁻ + NH2 (X = NH2, amido)", "ωB97M-V": 1.15, "PBE0-D3(BJ)": 1.12, "r²SCAN-D4": 1.09, "B2GP-PLYP-D3(BJ)": 1.11, "CCSD(T)": 1.1}], "agreement": {"margin": 0.05, "all methods": {"on_each_member's_sign": {"agree": 5, "disagree": 0}, "on_each_pair's_order": {"agree": 10, "disagree": 0}}, "PBE0-D3(BJ) against ωB97M-V": {"on_each_member's_sign": {"agree": 5, "disagree": 0}, "on_each_pair's_order": {"agree": 10, "disagree": 0}, "mean_difference": -0.022, "mean_absolute_difference_as_percent_of_the_mean_size": 2.4, "mean_absolute_difference_in_changes_between_members_as_percent_of_their_mean_size": 3.8}, "r²SCAN-D4 against ωB97M-V": {"on_each_member's_sign": {"agree": 5, "disagree": 0}, "on_each_pair's_order": {"agree": 10, "disagree": 0}, "mean_difference": -0.002, "mean_absolute_difference_as_percent_of_the_mean_size": 5.4, "mean_absolute_difference_in_changes_between_members_as_percent_of_their_mean_size": 12.6}, "B2GP-PLYP-D3(BJ) against ωB97M-V": {"on_each_member's_sign": {"agree": 5, "disagree": 0}, "on_each_pair's_order": {"agree": 10, "disagree": 0}, "mean_difference": -0.068, "mean_absolute_difference_as_percent_of_the_mean_size": 4.3, "mean_absolute_difference_in_changes_between_members_as_percent_of_their_mean_size": 3.1}, "CCSD(T) against ωB97M-V": {"on_each_member's_sign": {"agree": 5, "disagree": 0}, "on_each_pair's_order": {"agree": 10, "disagree": 0}, "mean_difference": -0.076, "mean_absolute_difference_as_percent_of_the_mean_size": 4.8, "mean_absolute_difference_in_changes_between_members_as_percent_of_their_mean_size": 2.9}}}]}